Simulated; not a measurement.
{"formula": "CsNiTc2O8", "space_group": "P-1", "property": "relaxed structure and formation energy", "method": {"name": "r²SCAN+U (U = 2.4 eV on Ni)", "program": "dft", "known_error": "On oxides and halides with a U in our tests, it missed measured formation enthalpies by 0.03 eV per atom and volumes by 1% on average. Its competing phases and elements may have used any of our builds. Put on one zero, their energies agreed within 0.13 meV per atom in nine of ten, but about one magnetic run in fifty ended in another state."}, "notes": ["A learned potential took the relaxation's first steps, and DFT finished it. No distortion of lower symmetry was looked for, except any that an order of spins or orbitals brings, so the crystal may be unstable against one.", "The hull is built from a list of measured and predicted phases of these elements, in the same method. Most of those were relaxed by a learned potential and then loosely by DFT, which in a few left the potential's cell as it was.", "The energies of the metals with a U, and of O₂, F₂ and Cl₂, each have a shift that is fitted to measured formation enthalpies.", "The density takes Tc's mass number as 98.", "The states at the Fermi level are averaged over about 0.1 eV.", "A label such as O1 counts that element's sites, in the structure's order.", "The formation energy is relative to bcc Cs, Ni's fitted energy, hcp Tc and O₂'s fitted energy.", "Our list of phases has no other structure of this formula, so none was compared.", "Technetium has no stable isotope, so this crystal is radioactive.", "r²SCAN+U can choose the wrong magnetic order, or give one to a crystal that really has none."], "caution": "Some of these results are doubtful; see the notes after them.", "values": {"formation_energy_eV_per_atom": -1.678, "energy_above_hull_meV_per_atom": 61, "band_gap_eV": 0.0, "states_at_fermi_level_per_eV_per_atom": 0.38, "unenhanced_sommerfeld_coefficient_mJ_per_K2_per_mol_of_atoms": 0.9, "density_g_per_cm3": 4.03, "volume_Å3_per_atom": 17.69, "magnetic_order": "ferromagnetic", "kind_of_order_is_decided_in_this_method": false, "net_moment_μB_per_formula_unit": 1.0, "dimensions_of_bonding": 3, "is_polar": false, "nearest_neighbours_Å": {"Tc–O": 1.72, "Ni–O": 2.02, "Cs–O": 3.16}, "neighbours": {"Cs": "12 O at 3.16 to 3.60 Å", "Ni": "6 O (2 at 2.02 and 4 at 2.03 Å) [NiO₆ octahedron]", "Tc": "4 O (1 at 1.72 and 3 at 1.74 Å) [TcO₄ tetrahedron]", "O1, O2 and O3": "1 Tc at 1.74 Å, 1 Ni at 2.02 to 2.03 Å (Tc–O–Ni 136 to 148°) and 1 Cs at 3.26 to 3.60 Å", "O4": "1 Tc at 1.72 Å and 3 Cs (1 at 3.16, 1 at 3.19 and 1 at 3.26 Å)"}, "shortest_distances_of_other_pairs_Å": {"Ni–Tc": 3.51, "Cs–Tc": 3.91}, "lowest_mixture_of_other_formulas": [{"formula": "CsTcO4", "space_group": "Pnma", "share_of_atoms": 0.5, "formation_energy_eV_per_atom": -1.959, "structure_is_from": "the Materials Project"}, {"formula": "NiTc2O8", "space_group": "P-3", "share_of_atoms": 0.306, "formation_energy_eV_per_atom": -1.555, "structure_is_by_analogy": true}, {"formula": "NiO", "space_group": "Fm-3m", "share_of_atoms": 0.111, "formation_energy_eV_per_atom": -1.234, "structure_is_from": "the Materials Project"}, {"formula": "TcO2", "space_group": "P2_1/c", "share_of_atoms": 0.083, "formation_energy_eV_per_atom": -1.766, "structure_is_from": "the Materials Project"}], "energy_above_that_mixture_meV_per_atom": 61}, "structure": {"cell": {"a": 5.348, "b": 5.366, "c": 8.512, "alpha": 91.2, "beta": 90.32, "gamma": 119.65}, "sites": [["Cs", "1a", 0, 0, 0], ["Ni", "1b", 0, 0, 0.5], ["Tc", "2i", 0.3483, 0.6645, 0.7025], ["O", "2i", 0.0902, 0.7361, 0.6242], ["O", "2i", 0.2978, 0.3328, 0.6357], ["O", "2i", 0.3069, 0.062, 0.3412], ["O", "2i", 0.317, 0.6493, 0.9039]], "relaxed_in": "r²SCAN+U (U = 2.4 eV on Ni)", "before_relaxation": {"source": "a calculated one from the Alexandria database", "space_group": "P-3", "cell": {"a": 5.504, "c": 8.582}, "sites": [["Cs", "1a", 0, 0, 0], ["Ni", "1b", 0, 0, 0.5], ["Tc", "2d", "1/3", "2/3", 0.295], ["O", "2d", "1/3", "2/3", 0.0909], ["O", "6g", 0.0711, 0.331, 0.3584]]}}, "notes_on_the_results": {"notes": ["The crystal's relaxation began in space group P-3 with 12 atoms in the primitive cell, and didn't keep that symmetry.", "Through its 6 O, Ni shares corners with 6 Tc. Through its 4 O, Tc shares corners with 3 Ni. That count leaves out Cs.", "The magnetic order is undecided, since the lowest states are too close to rank with confidence.", "The starting structure's symmetry leaves electrons in a partly filled degenerate level, so strains that split it were tried too, and led to this state.", "Occupations of the d shells' natural orbitals, out of 1 for each spin, with U = 2.4 eV on Ni: Ni, majority 0.99 × 3, 0.98 × 2 and minority 0.99 × 2, 0.98, 0.20, 0.14.", "The electrons with a U may settle in several states, and this is the lowest that a search found in this cell.", "Its Fermi level lies about 0.2 eV above a gap of about 2.5 eV, with 1 electron between them for every 12 atoms.", "The crystal comes out as a metal with its U, which suits insulators: a U favours moments, and an order of charges or orbitals that would open a gap can be missed."]}, "run_times": {"relaxation_and_ground_state": ["The learned potential PET-OMat, first guess at the structure, which DFT may not use (12 atoms): 8 s on 4 vCPUs (Intel Xeon).", "r²SCAN+U single point, 13 runs (12 atoms): from 8 s (32 k-points, spin-polarised, light settings) to 39 s (150 k-points, spin-polarised, light settings) on 4 vCPUs, summing to 4.4 min.", "r²SCAN+U single point, 58 runs (spin-polarised): from 7 s (12 atoms, 75 k-points, light settings) to 2.3 min (48 atoms, 144 k-points) on 16 vCPUs, summing to 27 min.", "r²SCAN+U search for the lowest filling of the orbitals, 3 runs (12 atoms, 18 k-points, spin-polarised, light settings): 19 to 69 s each on 4 vCPUs (Intel Xeon), summing to 2.0 min.", "r²SCAN+U relaxation, 8 runs (spin-polarised): from 17 s (12 atoms, 192 k-points, 7 steps) to 3.8 min (48 atoms, 48 k-points, 8 steps) on 16 vCPUs, summing to 14 min.", "r²SCAN+U single point with band energies, 3 runs (12 atoms, 405 k-points, spin-polarised): from 18 s (bands at 15 k-points) to 99 s (bands at 23 k-points) on 16 vCPUs, summing to 3.0 min.", "Together these used 12 vCPU-hours."]}}